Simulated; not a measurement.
{"material": "amorphous In₀.₉Er₀.₁O₁.₅ on monolayer WS₂", "family": "amorphous insulators on monolayer channels", "design": {"channel": "WS2", "host": "In", "guest": "Er", "share": 0.1, "nitrogen": 0}, "what": "band alignment of amorphous In₀.₉Er₀.₁O₁.₅ and monolayer WS₂, as the mean of 16 stacks", "method": "A stack is periodic, with one perfect trigonal prismatic sheet of 12 formula units between the two faces of a film of the insulator. The film was melted and quenched alone by the learned potential PET-MAD, with every mass set to 25 u, and four hydrogens on each face, which extra anions balance (two H₂O in an oxide). Restraints kept it within 21 Å, the anions apart, and each hydrogen on an anion near its face. That potential, with D3's dispersion, laid the sheet on the film and set the stack's height. Then r²SCAN+rVV10 relaxed its atoms for up to about eight steps at Γ, and r²SCAN at one other k-point lined up the sheet and the film's middle by the potentials at their atoms. The insulator's edges are medians over 6 cells of the glass alone, which PET-MAD quenched and r²SCAN relaxed. They are from PBE0 with 1/ε∞ of exact exchange, in one snapshot of PET-MAD's zero-point and 300 K vibrations. The sheet is cut from the 2H crystal, as r²SCAN+rVV10 relaxes that. Its edges are the free sheet's in HSE06, each moved as spin–orbit coupling moves r²SCAN's. The code is our DFT code, but for the crystal, the spin–orbit shifts and the glass's ε∞, which are VASP's. The optical permittivity is from r²SCAN in VASP.", "check_against_measurements": {"summary": "This method failed its check, against 20 barriers for holes by photoemission on MoS₂ and WS₂ of one or more layers. A change of insulator was 1.31 eV off (root mean square), where 0.5 was allowed and predicting no change gives 1.28. The values were 1.0 eV off, and the worst, one each of TiO₂ and ZnO, 2.5 eV. Three changes of channel on silica were 0.95 eV off, against 0.57. Six conduction edges by internal photoemission were from 0.4 eV too low to 1.4 eV too high. These figures are from before hydrogen was tethered to the anions in the melt. The channel's gap, which the barrier for electrons subtracts, is unchecked, as are the density, the permittivity and the bonds.", "properties": {}}, "known_limit": "Where our DFT code holds a lanthanide's 4f shell in the core, it uses pslibrary's PAW files with an added f projector. That projector was set by agreement with VASP, so a repeat in VASP isn't wholly independent.", "caveats": ["The barriers rest on the dipoles of the film's faces, which the potential and the assumed amount of hydrogen set, and the standard errors leave that out. The potential feels no long-range field, and nothing keeps a film unpolarised. So a stack's barriers are for the film's middle, between faces whose own can differ by 2 eV. An insulator that is grown on a sheet may meet it quite differently, and its screening of the sheet's gap isn't included.", "A stack has a gap if r²SCAN gives it over 0.3 eV at its one k-point. The others are averaged in, and the mean is unsound if they are the majority.", "The learned potential treated Er as Y. DFT has Er with its 4f shell in the core, so the edges leave out any 4f levels.", "By our own rule, a cell is partly crystallised if its cations' strongest Bragg peak is over half a perfect crystal's. Glassy ones have 0.15 to 0.4 of it, and some lie between.", "The hybrid's gaps of these glasses can miss those of real films by about 2 eV either way. Silica's is 9.9 eV against a measured 8.9 (Afanas'ev and Stesmans, 2000).", "The quick quench leaves defects in some films, such as molecules of water, or silicon with under four anions."], "percent_of_stacks_with_a_gap": 100.0, "channel_gap_ev": 2.09, "values": {"electron_barrier_ev": -0.679, "hole_barrier_ev": 1.299, "insulator_gap_ev": 2.71, "density_g_cm3": 6.922, "optical_permittivity": 4.39}, "standard_errors_of_sampling": {"electron_barrier_ev": 0.065, "hole_barrier_ev": 0.065, "insulator_gap_ev": 0.018, "density_g_cm3": 0.025, "optical_permittivity": 0.013}, "standard_deviation_between_stacks_ev": 0.252, "with_the_glass_edges_from": {"r2scan": {"electron_barrier_ev": -1.116, "hole_barrier_ev": 0.427}, "hse06": {"electron_barrier_ev": -0.897, "hole_barrier_ev": 1.155}, "dielectric_dependent_pbe0_at_rest": {"electron_barrier_ev": -0.642, "hole_barrier_ev": 1.414}}, "partly_crystallised_but_counted_with_the_rest": {"stacks": "3 of 16", "cells_of_the_glass": "0 of 6"}, "estimate_for_four_sheets": {"how": "No such stack was calculated. Four free sheets' edges are placed by the potentials at their outermost sheet's atoms, in the monolayer's line-up. They are from a 6×6 k-mesh, which can widen the gap by about 0.1 eV.", "electron_barrier_ev": -0.644, "hole_barrier_ev": 1.68, "channel_gap_ev": 1.674}, "definitions": "The barrier for holes is the channel's valence edge less the insulator's, and that for electrons is the insulator's conduction edge less the channel's. By our own rule, the glass's valence edge passes over one filled level for every 20 anions, which in oxides usually puts it 0.2 to 0.7 eV under the highest, and with nitrogen can put it further. Its conduction edge passes over up to as many empty levels that are spread over fewer than ten atoms.", "run_times": ["r²SCAN and HSE06 on the channel in our DFT code, 2 runs (3 to 12 atoms): 22 to 28 s each on 16 vCPUs (AMD EPYC, Intel Xeon).", "melt, quench and vibrations of the glass with PET-MAD, 6 runs (115 atoms): 1,859 to 2,438 s each on 4 vCPUs (AMD EPYC).", "r²SCAN relaxation of the glass in our DFT code, 6 runs (115 atoms): 182 to 419 s each on 16 vCPUs (AMD EPYC).", "levels of the glass in our DFT code, once with HSE06 and twice with dielectric-dependent PBE0, 6 runs (115 atoms): 327 to 996 s each on 16 vCPUs (AMD EPYC, Intel Xeon).", "melt and quench of the film with PET-MAD, 16 runs (137 atoms): 881 to 2,602 s each on 4 vCPUs (AMD EPYC, Intel Xeon).", "relaxation of the sheet on the film with PET-MAD and D3, 16 runs (173 atoms): 223 to 581 s each on 4 vCPUs (AMD EPYC, Intel Xeon).", "r²SCAN+rVV10 relaxation of the stack in our DFT code, 16 runs (173 atoms): 62 to 186 s each on 16 vCPUs (AMD EPYC, Intel Xeon)."]}